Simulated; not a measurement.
{"material": "amorphous SiO₂/largely crystalline HfO₂ with an oxide layer of 50% Hg and 50% Ta", "family": "dipole layers between amorphous silica and largely crystalline hafnia", "design": {"dopant": "Hg", "codopant": "Ta", "share": 50}, "added_cations_1e14_per_cm2": {"Hg": 3.63, "Ta": 3.63}, "method": "Learned potentials made this structure. NEP89 quenched the two films, and PET-MAD relaxed them, and then, with every mass set to 25 u, melted the middle of the stack at 5000 K, held it at 3200 K for 4.5 ps, cooled it to 1400 K in 9 ps and then to 100 K, and relaxed it. r²SCAN at 500 eV (PAW, Γ point, dipole correction) then relaxed it for up to 12 steps, towards 0.12 eV/Å. Atoms tagged 0 stayed where the potentials put them, and those tagged 2 moved as one body. The undoped stacks' and crystalline oxides' values were calculated beforehand in the DFT code, with the same PAW files. A threshold shift is the vacuum step of a blank, which is the same stack with a layer of HfO₂, less this stack's.", "check_against_measurements": "This method missed its check: for six elements, differences between mean shifts were 0.32 V off, where 0.25 was allowed and predicting no change gives 0.44. That supports a large change's direction, and not its size. The other quantities are unchecked. No measured shift was compared for Hg.", "limits": "There is no silicon channel, gate metal or fixed charge, and the layer was put at the interface by hand. The potentials have no explicit long-range electrostatics. PET-MAD's energies favour large dipoles more than r²SCAN's do, so it probably exaggerates differences between layers. The slab's free faces can set its gap. The melt's height is fixed by an assumed volume for each oxide, which the added thickness mostly repeats.", "note": "This is one small glass. Its step scatters from glass to glass by 0.6 to 1.2 V, depending on the layer, so only the mean of many is a prediction. A state's shares are as the DFT code divides it among the atoms, and another division would give other shares.", "zero_of_the_shifts": "The blank only adds HfO₂ to HfO₂, which should shift nothing, yet its vacuum step lies 0.26 ± 0.05 V from that of the stack with no layer, for an unknown cause. So the zero of these shifts is unsure by about that much, and those from the blank were mostly more negative than the measured ones.", "left_out_of_the_mean_because": "the gap was under 0.2 eV", "r2SCAN": {"vacuum_step_hafnia_less_silica_eV": -1.95, "slab_gap_eV": 0.011, "highest_filled_state_shares": {"O": 0.95, "Si": 0.02, "Hf": 0.0, "Ta": 0.0, "Hg": 0.02}, "lowest_empty_state_shares": {"O": 0.85, "Si": 0.01, "Hf": 0.03, "Ta": 0.01, "Hg": 0.11}, "threshold_shift_V": 0.306, "largest_force_left_eV_per_angstrom": 0.097, "dopants": {"Hg": {"effective_coordination_number": 4.24, "oxygen_bond_angstrom": 2.447, "share_of_its_oxygens_on_Si": 0.38, "share_of_its_oxygens_on_Hf": 0.56}, "Ta": {"effective_coordination_number": 5.56, "oxygen_bond_angstrom": 1.979, "share_of_its_oxygens_on_Si": 0.25, "share_of_its_oxygens_on_Hf": 0.67}}, "Si_O_Si_bridges": 43, "oxygens_on_one_Si": 10, "O_O_bonds": 0}, "structure_from_the_learned_potentials": {"cell_angstrom": [10.5, 10.5, 29.0], "elements": "O Si Si O O Si Si O O Si O O Si O O O O O Si O O O O O O O O O Si O O Si O O O Si Si O O O Si O O O Si O O Si O O Si Si Si O Si O O O O Si O O Si Si Si O Si Si O O O O O O Hf O Hf Hf O O O O Hf Hf O Hf O O O O O O Hf Hf O O Hf Hf O O Hf O O Hf Hf O O O O Hf Hf O O Hf O O Hf O O O O O Hf O O Hf O Hf O Hf O O O O Hf O O O Hf O O O O Hf O O Ta O Ta O O O Hg O O Ta Hg Hg O Hg O O O Ta O O", "tags": "0111010000010110100011110101010100000000111101111010001110010101110110011122112221212211122212112211221222211112112111221212121112222212112211211111111111111111111111", "positions_angstrom": [[0.079, 10.281, 7.49], [6.562, 1.453, 12.975], [8.276, 5.624, 10.364], [0.955, 3.552, 9.633], [1.404, 2.57, 7.286], [6.995, 3.586, 8.879], [5.028, 10.358, 6.854], [2.867, 2.865, 5.176], [10.083, 4.404, 7.509], [9.795, 4.608, 5.898], [2.537, 8.238, 8.258], [7.9, 2.582, 9.749], [1.362, 2.436, 5.664], [9.361, 9.097, 11.9], [5.465, 1.393, 10.176], [9.0, 10.304, 5.33], [8.54, 7.18, 10.244], [5.268, 10.115, 8.433], [1.043, 3.939, 8.086], [8.203, 4.44, 5.547], [8.486, 9.351, 9.167], [3.703, 7.777, 11.372], [3.258, 5.479, 12.001], [2.981, 4.048, 16.565], [4.459, 1.349, 6.55], [7.103, 1.776, 14.484], [0.972, 0.906, 5.274], [3.518, 10.333, 10.719], [0.024, 10.211, 5.852], [1.241, 3.938, 12.204], [4.045, 9.175, 6.321], [5.145, 2.78, 10.905], [6.815, 3.069, 7.33], [0.403, 8.743, 5.331], [2.076, 5.134, 7.691], [9.358, 0.05, 8.542], [3.682, 5.298, 7.913], [0.218, 3.483, 5.137], [10.279, 6.094, 5.448], [7.656, 1.917, 5.211], [3.179, 6.43, 10.709], [9.555, 0.094, 16.148], [9.735, 2.644, 11.639], [3.597, 3.003, 11.325], [0.621, 7.326, 6.071], [3.929, 5.672, 9.469], [6.006, 2.848, 12.292], [4.971, 10.371, 10.006], [5.748, 9.348, 10.993], [2.228, 7.192, 5.86], [3.898, 3.836, 15.268], [4.264, 2.882, 6.022], [7.805, 0.562, 6.076], [8.265, 0.832, 7.621], [8.705, 1.713, 10.836], [5.619, 3.774, 9.709], [7.746, 5.028, 8.941], [6.435, 10.212, 6.072], [4.238, 3.925, 7.279], [0.172, 3.808, 11.04], [4.31, 6.599, 7.159], [0.321, 8.72, 9.855], [3.308, 7.849, 6.869], [2.834, 3.983, 12.368], [1.178, 7.703, 8.954], [9.743, 0.874, 9.877], [7.058, 3.302, 5.759], [9.25, 8.586, 10.38], [1.655, 6.611, 10.072], [5.545, 3.432, 5.142], [0.199, 7.421, 7.656], [3.062, 3.692, 13.915], [10.072, 7.16, 20.173], [7.037, 0.383, 20.337], [4.239, 3.718, 22.337], [0.357, 3.72, 23.811], [6.092, 9.275, 19.81], [4.887, 8.848, 16.003], [5.654, 5.472, 21.854], [3.124, 5.467, 22.049], [2.799, 0.216, 23.86], [7.073, 7.411, 19.829], [6.902, 1.966, 23.437], [0.47, 5.278, 19.678], [8.376, 5.468, 22.049], [6.903, 8.966, 23.437], [4.522, 0.296, 20.078], [9.785, 8.672, 18.063], [7.787, 1.0, 11.955], [8.048, 7.216, 23.861], [5.608, 3.72, 23.809], [5.652, 1.97, 21.852], [3.35, 3.683, 18.489], [1.654, 8.965, 23.439], [1.884, 0.087, 20.336], [9.688, 3.747, 20.229], [1.653, 5.466, 23.44], [4.24, 7.218, 22.338], [7.525, 9.5, 18.294], [9.981, 5.076, 18.003], [1.653, 1.967, 23.437], [0.357, 0.22, 23.81], [5.034, 4.991, 15.128], [9.49, 3.717, 22.337], [9.489, 7.219, 22.337], [0.357, 7.222, 23.813], [0.402, 1.971, 21.854], [9.955, 2.106, 18.187], [9.711, 0.179, 20.109], [6.495, 5.519, 16.316], [6.06, 5.478, 19.791], [3.126, 8.966, 22.049], [2.295, 5.735, 18.743], [8.581, 3.648, 18.31], [8.049, 0.216, 23.86], [1.734, 3.624, 19.832], [8.107, 7.572, 18.095], [4.59, 3.764, 20.212], [2.798, 7.214, 23.862], [3.125, 1.969, 22.048], [7.27, 3.62, 16.614], [8.375, 8.968, 22.049], [3.064, 10.367, 18.606], [2.799, 3.716, 23.863], [0.788, 0.049, 18.207], [9.489, 0.218, 22.336], [2.228, 8.38, 18.918], [6.029, 1.974, 19.745], [8.087, 5.94, 15.237], [4.238, 0.218, 22.336], [5.607, 0.222, 23.81], [0.404, 5.472, 21.855], [8.375, 1.968, 22.047], [5.606, 7.221, 23.813], [0.481, 9.044, 19.741], [0.404, 8.971, 21.853], [4.844, 8.498, 14.072], [2.559, 9.817, 13.191], [6.904, 5.466, 23.439], [5.654, 8.97, 21.854], [4.526, 7.061, 20.191], [7.13, 3.676, 19.793], [8.049, 3.716, 23.862], [0.846, 1.769, 19.69], [9.743, 5.084, 10.801], [7.493, 5.583, 18.213], [6.274, 1.854, 16.254], [4.686, 8.944, 18.318], [3.586, 7.072, 18.415], [5.339, 0.407, 13.041], [7.172, 5.306, 11.483], [2.575, 1.817, 18.455], [1.148, 10.044, 15.851], [4.694, 2.425, 15.436], [6.539, 7.581, 16.721], [4.28, 9.356, 12.395], [0.752, 9.529, 12.444], [0.695, 7.221, 15.324], [5.964, 0.026, 16.292], [7.656, 5.642, 13.346], [4.885, 5.446, 18.146], [3.674, 7.274, 16.584], [5.094, 2.358, 17.992], [9.149, 0.233, 17.933], [3.156, 10.002, 16.499], [7.577, 1.559, 17.965]]}, "structure_after_r2SCAN": {"cell_angstrom": [10.5, 10.5, 29.0], "elements": "O Si Si O O Si Si O O Si O O Si O O O O O Si O O O O O O O O O Si O O Si O O O Si Si O O O Si O O O Si O O Si O O Si Si Si O Si O O O O Si O O Si Si Si O Si Si O O O O O O Hf O Hf Hf O O O O Hf Hf O Hf O O O O O O Hf Hf O O Hf Hf O O Hf O O Hf Hf O O O O Hf Hf O O Hf O O Hf O O O O O Hf O O Hf O Hf O Hf O O O O Hf O O O Hf O O O O Hf O O Ta O Ta O O O Hg O O Ta Hg Hg O Hg O O O Ta O O", "tags": "0111010000010110100011110101010100000000111101111010001110010101110110011122112221212211122212112211221222211112112111221212121112222212112211211111111111111111111111", "positions_angstrom": [[0.079, 10.281, 7.49], [6.645, 1.332, 12.871], [8.271, 5.631, 10.356], [0.972, 3.558, 9.642], [1.404, 2.57, 7.286], [7.02, 3.596, 8.858], [5.028, 10.358, 6.854], [2.867, 2.865, 5.176], [10.083, 4.404, 7.509], [9.795, 4.608, 5.898], [2.537, 8.238, 8.258], [7.957, 2.608, 9.714], [1.362, 2.436, 5.664], [9.422, 9.109, 11.938], [5.443, 1.298, 10.26], [9.0, 10.304, 5.33], [8.505, 7.197, 10.34], [5.268, 10.115, 8.433], [1.043, 3.939, 8.086], [8.203, 4.44, 5.547], [8.511, 9.362, 9.219], [3.704, 7.741, 11.312], [3.3, 5.436, 12.006], [3.254, 3.657, 16.467], [4.459, 1.349, 6.55], [7.287, 1.534, 14.346], [0.972, 0.906, 5.274], [3.519, 10.177, 10.68], [0.024, 10.211, 5.852], [1.265, 3.962, 12.204], [4.045, 9.175, 6.321], [5.162, 2.735, 10.904], [6.815, 3.069, 7.33], [0.403, 8.743, 5.331], [2.076, 5.134, 7.691], [9.358, 0.05, 8.542], [3.682, 5.298, 7.913], [0.218, 3.483, 5.137], [10.279, 6.094, 5.448], [7.656, 1.917, 5.211], [3.183, 6.363, 10.689], [9.882, -0.342, 16.033], [9.745, 2.657, 11.638], [3.603, 2.963, 11.27], [0.621, 7.326, 6.071], [3.963, 5.625, 9.474], [6.018, 2.749, 12.301], [4.989, 10.292, 9.991], [5.753, 9.207, 10.933], [2.228, 7.192, 5.86], [4.117, 3.458, 15.134], [4.264, 2.882, 6.022], [7.805, 0.562, 6.076], [8.265, 0.832, 7.621], [8.769, 1.721, 10.774], [5.644, 3.697, 9.703], [7.722, 5.064, 8.934], [6.435, 10.212, 6.072], [4.238, 3.925, 7.279], [0.187, 3.822, 11.035], [4.31, 6.599, 7.159], [0.344, 8.66, 9.894], [3.308, 7.849, 6.869], [2.864, 3.929, 12.34], [1.186, 7.674, 8.944], [9.82, 0.894, 9.841], [7.058, 3.302, 5.759], [9.276, 8.578, 10.418], [1.672, 6.564, 10.059], [5.545, 3.432, 5.142], [0.199, 7.421, 7.656], [3.168, 3.494, 13.84], [10.37, 6.697, 19.972], [7.328, -0.089, 20.174], [4.563, 3.254, 22.166], [0.681, 3.257, 23.641], [6.39, 8.774, 19.652], [5.205, 8.44, 15.903], [5.978, 5.009, 21.683], [3.449, 5.004, 21.878], [3.123, -0.247, 23.689], [7.405, 6.949, 19.678], [7.227, 1.504, 23.267], [0.79, 4.833, 19.517], [8.7, 5.005, 21.878], [7.228, 8.503, 23.267], [4.827, -0.164, 19.922], [10.104, 8.24, 17.899], [7.817, 0.926, 11.8], [8.372, 6.753, 23.69], [5.932, 3.257, 23.638], [5.976, 1.507, 21.681], [3.649, 3.245, 18.367], [1.978, 8.502, 23.268], [2.157, -0.345, 20.132], [10.025, 3.266, 20.036], [1.978, 5.003, 23.269], [4.564, 6.755, 22.168], [7.83, 9.027, 18.149], [10.327, 4.61, 17.828], [1.977, 1.504, 23.266], [0.682, -0.243, 23.64], [5.315, 4.55, 14.996], [9.815, 3.254, 22.166], [9.814, 6.756, 22.167], [0.681, 6.759, 23.643], [0.727, 1.508, 21.683], [10.254, 1.635, 18.018], [10.018, -0.287, 19.896], [6.733, 5.074, 16.233], [6.407, 5.016, 19.646], [3.45, 8.503, 21.878], [2.62, 5.304, 18.626], [8.91, 3.205, 18.147], [8.373, -0.247, 23.689], [2.061, 3.196, 19.716], [8.45, 7.112, 17.953], [4.925, 3.307, 20.039], [3.122, 6.751, 23.691], [3.449, 1.506, 21.877], [7.504, 3.165, 16.519], [8.699, 8.505, 21.878], [3.384, 9.955, 18.436], [3.124, 3.254, 23.692], [1.174, -0.425, 18.042], [9.813, -0.245, 22.165], [2.567, 7.947, 18.774], [6.34, 1.524, 19.584], [8.402, 5.418, 15.188], [4.563, -0.245, 22.166], [5.931, -0.241, 23.639], [0.729, 5.009, 21.684], [8.7, 1.506, 21.877], [5.931, 6.758, 23.642], [0.796, 8.557, 19.573], [0.728, 8.508, 21.682], [5.045, 8.22, 13.938], [2.652, 9.622, 13.236], [7.228, 5.003, 23.268], [5.978, 8.508, 21.684], [4.872, 6.635, 20.007], [7.455, 3.212, 19.625], [8.374, 3.253, 23.691], [1.128, 1.385, 19.534], [9.743, 5.092, 10.792], [7.838, 5.132, 18.072], [6.46, 1.472, 16.112], [5.007, 8.499, 18.136], [3.907, 6.63, 18.259], [5.425, 0.258, 12.952], [7.175, 5.242, 11.474], [2.854, 1.394, 18.304], [1.441, 9.573, 15.732], [4.855, 2.005, 15.261], [6.855, 7.132, 16.566], [4.366, 9.199, 12.454], [0.823, 9.437, 12.469], [0.992, 6.701, 15.286], [6.279, -0.376, 16.108], [7.82, 5.338, 13.314], [5.23, 4.999, 17.985], [4.017, 6.822, 16.421], [5.354, 1.902, 17.829], [9.419, -0.216, 17.817], [3.477, 9.58, 16.349], [7.851, 1.096, 17.836]]}, "run_times": ["melt and quench of 2 cells with the learned potential PET-MAD, 64 runs (166 atoms): 2,967 to 5,848 s each on 4 vCPUs (AMD EPYC, Intel Xeon).", "r²SCAN relaxation, 120 runs (166 atoms): 178 to 1,209 s each on 16 vCPUs (AMD EPYC, Intel Xeon).", "HSE06 single point, 3 runs (166 atoms): 631 to 930 s each on 16 vCPUs (AMD EPYC, Intel Xeon)."]}